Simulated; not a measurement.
{"series": "Ions by the loss of NH2 from Hf(NH2)2(NMe2)ₙ, in the gas", "what_changes": "the number of NMe2 ligands, n", "about": "These values are gathered from the members' own records, and the series may have further members that aren't given here. A pair of members is compared in the methods that have both. The methods disagree on it if two put it in opposite orders, each by more than any stated margin, and it's otherwise too close to tell if one is within that margin. Signs are counted likewise. A percentage is null where the mean size is within the margin. Agreement between methods doesn't show that they're right.", "quantities": [{"quantity": "the threshold at 0 K of dissociative attachment, with the electron on what is lost, in eV", "methods_and_checks": ["A threshold is the least energy that an electron has to bring for the parts at rest, with no barrier or resonance calculated, and a negative one means that the step gives out energy. Single points in PySCF, in a triple-zeta basis with diffuse functions (quadruple zeta for CCSD(T)), on ωB97X-D3(BJ) structures, with a shared spin–orbit shift and, unless the value is vertical, zero-point energy. A member may never have been made. Each ion has the lowest form that any start reached. Other isomers weren't searched for, and may lie lower. Thresholds of attachment aren't checked against measurements."], "members": [{"member": "e⁻ + Hf(NH2)2 → Hf(NH2) + NH2⁻", "ωB97M-V": 3.75, "PBE0-D3(BJ)": 3.81, "r²SCAN-D4": 3.64, "B2GP-PLYP-D3(BJ)": 3.83, "CCSD(T)": 3.75}, {"member": "e⁻ + Hf(NH2)2(NMe2) → Hf(NH2)(NMe2) + NH2⁻", "ωB97M-V": 3.58, "PBE0-D3(BJ)": 3.82, "r²SCAN-D4": 4.08, "B2GP-PLYP-D3(BJ)": 3.63, "CCSD(T)": 3.44}, {"member": "e⁻ + Hf(NH2)2(NMe2)2 → Hf(NH2)(NMe2)2 + NH2⁻", "ωB97M-V": 3.98, "PBE0-D3(BJ)": 3.88, "r²SCAN-D4": 3.83, "B2GP-PLYP-D3(BJ)": 3.95}], "agreement": {"margin": 0.05, "all methods": {"on_each_member's_sign": {"agree": 3, "disagree": 0}, "on_each_pair's_order": {"agree": 1, "disagree": 2}}, "PBE0-D3(BJ) against ωB97M-V": {"on_each_member's_sign": {"agree": 3, "disagree": 0}, "on_each_pair's_order": {"agree": 2, "disagree": 0, "too_close_to_tell": 1}, "mean_difference": 0.0667, "mean_absolute_difference_as_percent_of_the_mean_size": 3.5, "mean_absolute_difference_in_changes_between_members_as_percent_of_their_mean_size": 85.0}, "r²SCAN-D4 against ωB97M-V": {"on_each_member's_sign": {"agree": 3, "disagree": 0}, "on_each_pair's_order": {"agree": 1, "disagree": 2}, "mean_difference": 0.08, "mean_absolute_difference_as_percent_of_the_mean_size": 6.7, "mean_absolute_difference_in_changes_between_members_as_percent_of_their_mean_size": 162.5}, "B2GP-PLYP-D3(BJ) against ωB97M-V": {"on_each_member's_sign": {"agree": 3, "disagree": 0}, "on_each_pair's_order": {"agree": 3, "disagree": 0}, "mean_difference": 0.0333, "mean_absolute_difference_as_percent_of_the_mean_size": 1.4, "mean_absolute_difference_in_changes_between_members_as_percent_of_their_mean_size": 27.5}, "CCSD(T) against ωB97M-V": {"on_each_member's_sign": {"agree": 2, "disagree": 0}, "on_each_pair's_order": {"agree": 1, "disagree": 0}, "mean_difference": -0.07, "mean_absolute_difference_as_percent_of_the_mean_size": 1.9, "mean_absolute_difference_in_changes_between_members_as_percent_of_their_mean_size": 82.4}}}, {"quantity": "the threshold at 0 K of dissociative ionisation, in eV", "methods_and_checks": ["A threshold is the least energy that an electron has to bring for the parts at rest, with no barrier or resonance calculated, and a negative one means that the step gives out energy. Single points in PySCF, in a triple-zeta basis with diffuse functions (quadruple zeta for CCSD(T)), on ωB97X-D3(BJ) structures, with a shared spin–orbit shift and, unless the value is vertical, zero-point energy. A member may never have been made. Each ion has the lowest form that any start reached. Other isomers weren't searched for, and may lie lower. The check that follows covers only the members that are marked as within it. On 16 measured thresholds of dissociative ionisation (of halomethanes, three hydrides and three carbonyls), ωB97M-V is off by a mean of 0.25 eV (2.1%), which passes the limit of 3% that was set beforehand, as do its trends."], "members": [{"member": "e⁻ + Hf(NH2)2 → Hf(NH2)⁺ + NH2 + 2 e⁻", "note": "In ωB97M-V, Hf(NH2)⁺ is a mixture of spins (⟨S²⟩ is 0.18, against 0.00 for a pure singlet), and no energy is corrected for that.", "ωB97M-V": 10.67, "PBE0-D3(BJ)": 10.6, "r²SCAN-D4": 10.39, "B2GP-PLYP-D3(BJ)": 10.75, "CCSD(T)": 10.79}, {"member": "e⁻ + Hf(NH2)2(NMe2) → Hf(NH2)(NMe2)⁺ + NH2 + 2 e⁻", "ωB97M-V": 10.37, "PBE0-D3(BJ)": 10.22, "r²SCAN-D4": 10.27, "B2GP-PLYP-D3(BJ)": 10.25, "CCSD(T)": 10.37}, {"member": "e⁻ + Hf(NH2)2(NMe2)2 → Hf(NH2)(NMe2)2⁺ + NH2 + 2 e⁻", "ωB97M-V": 10.06, "PBE0-D3(BJ)": 9.85, "r²SCAN-D4": 9.83, "B2GP-PLYP-D3(BJ)": 9.96}], "agreement": {"margin": 0.05, "all methods": {"on_each_member's_sign": {"agree": 3, "disagree": 0}, "on_each_pair's_order": {"agree": 3, "disagree": 0}}, "PBE0-D3(BJ) against ωB97M-V": {"on_each_member's_sign": {"agree": 3, "disagree": 0}, "on_each_pair's_order": {"agree": 3, "disagree": 0}, "mean_difference": -0.143, "mean_absolute_difference_as_percent_of_the_mean_size": 1.4, "mean_absolute_difference_in_changes_between_members_as_percent_of_their_mean_size": 23.0}, "r²SCAN-D4 against ωB97M-V": {"on_each_member's_sign": {"agree": 3, "disagree": 0}, "on_each_pair's_order": {"agree": 3, "disagree": 0}, "mean_difference": -0.203, "mean_absolute_difference_as_percent_of_the_mean_size": 2.0, "mean_absolute_difference_in_changes_between_members_as_percent_of_their_mean_size": 29.5}, "B2GP-PLYP-D3(BJ) against ωB97M-V": {"on_each_member's_sign": {"agree": 3, "disagree": 0}, "on_each_pair's_order": {"agree": 3, "disagree": 0}, "mean_difference": -0.0467, "mean_absolute_difference_as_percent_of_the_mean_size": 1.0, "mean_absolute_difference_in_changes_between_members_as_percent_of_their_mean_size": 32.8}, "CCSD(T) against ωB97M-V": {"on_each_member's_sign": {"agree": 2, "disagree": 0}, "on_each_pair's_order": {"agree": 1, "disagree": 0}, "mean_difference": 0.06, "mean_absolute_difference_as_percent_of_the_mean_size": 0.6, "mean_absolute_difference_in_changes_between_members_as_percent_of_their_mean_size": 40.0}}}, {"quantity": "the threshold at 0 K of dissociative attachment, with the electron on what remains, in eV", "methods_and_checks": ["A threshold is the least energy that an electron has to bring for the parts at rest, with no barrier or resonance calculated, and a negative one means that the step gives out energy. Single points in PySCF, in a triple-zeta basis with diffuse functions (quadruple zeta for CCSD(T)), on ωB97X-D3(BJ) structures, with a shared spin–orbit shift and, unless the value is vertical, zero-point energy. A member may never have been made. Each ion has the lowest form that any start reached. Other isomers weren't searched for, and may lie lower. Thresholds of attachment aren't checked against measurements."], "members": [{"member": "e⁻ + Hf(NH2)2(NMe2) → Hf(NH2)(NMe2)⁻ + NH2", "ωB97M-V": 4.24, "PBE0-D3(BJ)": 4.18, "r²SCAN-D4": 4.23, "B2GP-PLYP-D3(BJ)": 4.25, "CCSD(T)": 4.11}, {"member": "e⁻ + Hf(NH2)2(NMe2)2 → Hf(NH2)(NMe2)2⁻ + NH2", "ωB97M-V": 4.48, "PBE0-D3(BJ)": 4.32, "r²SCAN-D4": 4.3, "B2GP-PLYP-D3(BJ)": 4.34}], "agreement": {"margin": 0.05, "all methods": {"on_each_member's_sign": {"agree": 2, "disagree": 0}, "on_each_pair's_order": {"agree": 1, "disagree": 0}}, "PBE0-D3(BJ) against ωB97M-V": {"on_each_member's_sign": {"agree": 2, "disagree": 0}, "on_each_pair's_order": {"agree": 1, "disagree": 0}, "mean_difference": -0.11, "mean_absolute_difference_as_percent_of_the_mean_size": 2.5, "mean_absolute_difference_in_changes_between_members_as_percent_of_their_mean_size": 41.7}, "r²SCAN-D4 against ωB97M-V": {"on_each_member's_sign": {"agree": 2, "disagree": 0}, "on_each_pair's_order": {"agree": 1, "disagree": 0}, "mean_difference": -0.095, "mean_absolute_difference_as_percent_of_the_mean_size": 2.2, "mean_absolute_difference_in_changes_between_members_as_percent_of_their_mean_size": 70.8}, "B2GP-PLYP-D3(BJ) against ωB97M-V": {"on_each_member's_sign": {"agree": 2, "disagree": 0}, "on_each_pair's_order": {"agree": 1, "disagree": 0}, "mean_difference": -0.065, "mean_absolute_difference_as_percent_of_the_mean_size": 1.7, "mean_absolute_difference_in_changes_between_members_as_percent_of_their_mean_size": 62.5}}}]}